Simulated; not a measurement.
{"formula": "CaLa2Ni6", "space_group": "P6/mmm", "property": "electric field gradients and quadrupole couplings", "method": {"name": "r²SCAN", "program": "our DFT code", "known_error": "In our tests on 74 crystals, none a known magnet or with a U, 83 quadrupole couplings lay typically 10% from the measured ones, but small ones can be far off, and in four salts with nearly degenerate d orbitals Fe's Mössbauer splittings were mostly 1.6 to 3 times too large."}, "notes": ["The gradients are for atoms at rest. Vzz is the tensor's principal value of largest size. A coupling is the size of eQVzz/h, for the isotope's tabulated quadrupole moment Q (Stone, IAEA, INDC(NDS)-0833, 2021).", "The gradient at Ni is less sure than the known error says. In our repeats of gradients over 0.3 × 10²¹ V/m² that passed our other checks, our DFT code's and VASP's sizes differed by over a quarter at 17 of 48 sites of Ni and 12 of 44 of Ir, against 4% of all others.", "The gradients are those of the magnetic state, whose order, uneven filling of the orbitals or slight distortion can give a site a gradient or an asymmetry that the structure's symmetry forbids. Where it makes a site's atoms differ, the largest is given. An NQR line leaves out the hyperfine field of that order, which would split it."], "caution": "Some of these results are doubtful; see the notes after them.", "values": {"sites": {"Ca": {"Vzz_1e21_V_per_m2": -1.86, "asymmetry": 0.0, "isotope": "43Ca", "quadrupole_coupling_size_MHz": 1.83, "highest_NQR_line_MHz": 0.393}, "La": {"Vzz_1e21_V_per_m2": -10.2, "asymmetry": 0.0, "Vzz_axis": "along c", "isotope": "139La", "quadrupole_coupling_size_MHz": 50.6, "highest_NQR_line_MHz": 10.8}, "Ni": {"Vzz_1e21_V_per_m2": -1.7, "asymmetry": 0.82, "isotope": "61Ni", "quadrupole_coupling_size_MHz": 6.66, "highest_NQR_line_MHz": 3.69}}}, "structure": {"cell": {"a": 6.914, "c": 4.056}, "sites": [["Ca", "1a", 0, 0, 0], ["La", "2c", "1/3", "2/3", 0], ["Ni", "6k", 0.3331, 0, 0.5]], "relaxed_in": "r²SCAN", "starting_structure": "a calculated one from the Alexandria database"}, "ground_state": {"method": "r²SCAN", "program": "our DFT code", "energy_above_hull_meV_per_atom": 45, "magnetic_order": "antiferromagnetic", "kind_of_order_is_decided_in_this_method": false}, "notes_on_the_results": {"notes": ["At Ca and Ni, a coarser mesh of k-points may change the gradient by up to a quarter, or by 0.04 × 10²¹ V/m² where it is small.", "Where the asymmetry is near 1, Vzz's sign and axis say little.", "The remaining notes are on the crystal's structure and ground state.", "The magnetic order is undecided, since the lowest states are too close to rank with confidence. DFT often gives a metal weak moments that the real one lacks, so this one's may not be real."]}, "run_times": {"this_property": ["Our DFT code, r²SCAN single point with electric field gradients, 2 runs (18 atoms, spin-polarised): 27 s (294 k-points) and 42 s (648 k-points) on 16 vCPUs (AMD EPYC)."]}}